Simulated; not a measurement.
{"material": "amorphous C₇₀Si₁₉H₁₁ at 2.460 g/cm³", "nominal_atomic_percent": {"C": 70.0, "H": 11.0, "Si": 19.0}, "how_its_cells_were_made": "Learned potentials (NEPs) cooled 6 melts of about 109 atoms (starting temperature 4000 K) at 35 to 140 K/ps, at the stated density. Of several coolings of each, the amorphous one of lowest energy was annealed by the learned potential PET-MAD. The amorphous ones were 5 from NEP89. VASP, in r²SCAN+rVV10 without spin, then relaxed each glass's atoms at 0 K. Springs hindered gas molecules from forming while it was hot. The density is an input. So fast a quench leaves far more dangling bonds than a real film has, and the composition may really crystallise or unmix.", "remarks": ["Some of these results are doubtful; see the notes after them."], "cell": "Number 3 of 5. One cell's values scatter about the glass's.", "atoms_in_the_cell": {"C": 76, "H": 12, "Si": 21}, "structure": {"method": "A learned potential's quench, last relaxed in r²SCAN+rVV10 by our DFT code.", "cubic_cell_side_angstrom": 10.074, "positions_angstrom": {"C": [[6.0, 7.09, 10.07], [6.56, 6.55, 8.7], [8.08, 1.5, 9.93], [3.46, 9.74, 6.57], [3.53, 0.04, 1.85], [2.76, 4.48, 7.62], [7.31, 1.86, 7.12], [3.06, 4.26, 3.16], [10.01, 0.25, 9.06], [2.9, 2.37, 6.27], [2.17, 1.41, 5.5], [4.68, 6.5, 0.47], [2.23, 7.7, 5.06], [8.34, 6.63, 0.15], [8.34, 0.96, 7.5], [0.57, 3.72, 9.57], [8.17, 9.42, 4.17], [5.01, 9.09, 8.86], [7.54, 1.41, 4.74], [3.96, 8.24, 8.42], [1.92, 9.13, 4.74], [7.61, 9.99, 2.97], [2.55, 7.46, 6.51], [5.79, 6.0, 7.66], [10.02, 2.98, 0.63], [10.05, 1.34, 2.48], [7.27, 9.24, 1.81], [6.66, 0.99, 0.18], [8.16, 8.01, 4.54], [0.93, 0.83, 10.02], [4.27, 0.64, 7.21], [8.09, 7.26, 3.22], [8.79, 0.9, 8.82], [3.0, 2.13, 9.97], [2.3, 3.64, 6.51], [3.33, 8.45, 7.15], [8.01, 6.61, 8.81], [9.62, 6.31, 0.9], [1.16, 3.92, 5.84], [5.06, 0.31, 8.34], [2.52, 0.04, 5.57], [1.16, 9.59, 3.64], [6.65, 9.59, 0.56], [5.91, 8.65, 9.9], [9.67, 9.14, 6.9], [2.13, 1.08, 9.41], [1.15, 1.81, 4.6], [5.88, 2.98, 5.71], [3.81, 5.27, 3.79], [7.1, 1.28, 3.34], [7.12, 6.81, 1.01], [0.1, 5.66, 8.02], [4.82, 2.6, 3.42], [8.88, 6.32, 7.57], [0.79, 8.82, 2.39], [6.99, 2.16, 5.76], [8.32, 0.32, 5.15], [8.19, 4.2, 2.83], [5.94, 1.85, 1.38], [0.25, 9.3, 8.14], [9.86, 4.5, 8.75], [4.88, 4.82, 4.59], [0.79, 0.88, 3.61], [3.58, 2.97, 2.87], [0.62, 3.19, 4.69], [0.75, 1.75, 1.22], [7.14, 7.85, 2.16], [4.65, 0.07, 2.94], [8.59, 2.46, 0.63], [4.09, 2.01, 6.88], [5.79, 1.41, 9.02], [6.28, 2.25, 7.91], [8.84, 0.13, 6.49], [5.23, 3.44, 4.53], [5.58, 1.36, 2.83], [5.25, 2.98, 7.1]], "H": [[8.79, 4.26, 8.78], [2.31, 0.65, 8.43], [9.26, 0.63, 2.26], [9.57, 2.25, 2.84], [1.02, 8.59, 8.44], [4.05, 0.01, 0.88], [0.59, 4.76, 6.19], [4.16, 0.17, 3.92], [6.28, 8.99, 6.41], [4.62, 6.67, 1.55], [0.44, 6.4, 0.28], [0.33, 9.47, 1.65]], "Si": [[1.27, 4.59, 3.43], [7.48, 2.68, 2.08], [2.64, 1.76, 1.69], [2.39, 3.81, 9.41], [6.35, 8.08, 5.24], [0.76, 6.53, 4.53], [4.36, 4.7, 0.19], [9.84, 7.27, 2.57], [4.6, 4.62, 7.96], [7.11, 5.71, 2.78], [9.32, 7.5, 6.04], [2.52, 8.41, 1.74], [3.12, 7.23, 9.71], [4.78, 2.47, 0.12], [9.02, 4.12, 4.54], [3.42, 7.12, 3.6], [5.38, 8.38, 3.23], [9.76, 4.56, 1.74], [6.04, 5.87, 5.74], [8.01, 4.94, 6.4], [1.91, 6.16, 7.78]]}}, "density": {"method": "It's an input.", "g_per_cm3": 2.46}, "pressure": {"method": "The static pressure at that density, in r²SCAN+rVV10 by our DFT code.", "known_error": "It was within 1.5 GPa of VASP's in 19 films. It depends on the quench, and isn't a prediction of a deposited film's stress.", "gpa": 1.6}, "thermal_conductivity": {"method": "Calculated by the harmonic theory of Allen and Feldman, in r²SCAN+rVV10 without spin, by our plane-wave PAW DFT code. That relaxed the cell's atoms again at its volume, to 0.003 eV/Å, and found its force constants by perturbation theory, at 500 eV and the k-point (¼, ¼, ¼). They were interpolated to 4×4×4 wavevectors. The long-ranged forces of the Born charges are left out in this cell, where the filled and empty levels at that k-point, which may be a defect's, lie within 0.5 eV, and the levels there are smeared by 0.05 eV. A mode's diffusivity sums its couplings to the others by the heat flux, and we gave that sum's delta function a Gaussian's standard deviation of 2.2 meV, which is four spacings of the lower half of the modes. The modes have Bose–Einstein statistics, and the structure is frozen at every temperature. Anharmonicity, the long free paths of sound waves, any electrons' heat and a film's interfaces are left out.", "known_error": "It failed its check, and can read far too low. For 17 films of silicon nitride, silicon and carbon at room temperature, it gave a median 0.7 of the measured value, and 0.4 to 1.0 for eight in ten. It told them apart no better than one constant does. Hydrogenated silicon came out at a third of the measured value, and a bulk diamond-like carbon at under a tenth. Three carbon films read 0.8 to 1.5 at room temperature, and 0.4 to 0.9 at 100 K.", "cautions": ["Some of these results are doubtful; see the notes after them."], "at_300_k_w_per_m_k": 1.13, "along_x_y_and_z_at_300_k_w_per_m_k": [0.983, 1.08, 1.33], "by_temperature_w_per_m_k": {"100 K": 0.405, "150 K": 0.658, "200 K": 0.861, "250 K": 1.02, "300 K": 1.13, "400 K": 1.29, "500 K": 1.39, "600 K": 1.45}, "notes_on_the_results": {"cautions": ["In this cell, halving or doubling the Gaussian changes the value at 100 K by 18%."]}}, "notes_on_the_results": {"remarks": ["1 of the 6 melts ended with crystallites or stacked layers, and is left out."]}, "run_times": ["r²SCAN+rVV10 relaxation, perturbation theory and Allen–Feldman sums in our DFT code (109 atoms): 424 s on 16 vCPUs (AMD EPYC)."]}